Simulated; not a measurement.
{"series": "As between the atoms in BP, at each charge, as a scatterer of heat", "what_changes": "the charge", "about": "These values are gathered from the members' own records, and the series may have further members that aren't given here. A pair of members is compared in the methods that have both. The methods disagree on it if two put it in opposite orders, each by more than any stated margin, and it's otherwise too close to tell if one is within that margin. Signs are counted likewise. A percentage is null where the mean size is within the margin. Agreement between methods doesn't show that they're right.", "quantities": [{"quantity": "the thermal resistivity that 1e20 defects per cm³ add at 300 K, in m K/kW"}, {"quantity": "the fall in the conductivity, as a mean over directions, at 300 K with 1e20 defects per cm³, in per cent"}]}